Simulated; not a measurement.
{"formula": "Y2(SO4)3", "space_group": "Pbcn", "property": "effective masses", "method": {"name": "r²SCAN without spin–orbit coupling or phonons, as the bare bands' conductivity masses, averaged over each edge's carriers at 300 K", "program": "The DFT code and BoltzTraP2 26.3.1"}, "notes": ["A carrier's mass is the harmonic mean over directions.", "The distance to the next band is the least at one k-point, among the states within 0.1 eV of the edge.", "A density-of-states mass gives the effective density of states at 300 K, and can lie under the conductivity mass where a band isn't parabolic.", "The remaining notes are on the crystal's structure and ground state.", "The gap in r²SCAN is typically 20 to 30% too narrow, by our tests."], "caution": "Some of these results are doubtful; see the notes after them.", "values": {"electron_mass_mₑ": 4.3, "electron_masses_by_direction_mₑ": {"along a": 2.3, "along c": 7.3, "along b": 8.3}, "electron_density_of_states_mass_mₑ": 6.5, "effective_density_of_conduction_states_at_300_K_per_cm3": 4.1e+20, "conduction_bottom_at": "Γ", "distance_to_the_next_conduction_band_eV": 0.0, "hole_mass_mₑ": 12, "hole_masses_by_direction_mₑ": {"along b": 8.3, "along c": 11, "along a": 20}, "hole_density_of_states_mass_mₑ": 8.0, "effective_density_of_valence_states_at_300_K_per_cm3": 5.7e+20, "valence_top_at": "Γ", "distance_to_the_next_valence_band_eV": 0.0}, "structure": {"cell": {"a": 12.822, "b": 9.248, "c": 9.335}, "sites": [["Y", "8d", 0.1177, 0.2494, 0.037], ["S", "4c", 0, 0.9667, 0.25], ["S", "8d", 0.1459, 0.3943, 0.3871], ["O", "8d", 0.0413, 0.3377, 0.4203], ["O", "8d", 0.0574, 0.1255, 0.8512], ["O", "8d", 0.0751, 0.058, 0.1722], ["O", "8d", 0.1472, 0.4477, 0.9057], ["O", "8d", 0.1733, 0.3595, 0.2378], ["O", "8d", 0.222, 0.3279, 0.4853]], "relaxed_in": "r²SCAN", "starting_structure": "a calculated one from the Materials Project"}, "ground_state": {"method": "r²SCAN", "program": "dft", "energy_above_hull_meV_per_atom": 0, "magnetic_order": "none"}, "notes_on_the_results": {"on_the_method": {"known_error": "We have no test on bands as narrow as its electrons' and holes', whose masses depend strongly on the functional, and whose real carriers often hop as small polarons."}}, "run_times": {"this_property": ["r²SCAN single point with band energies, 6 runs (68 atoms, 8 k-points): from 24 s (bands at 20 k-points) to 2.6 min (bands at 320 k-points) on 16 vCPUs (AMD EPYC), summing to 9.1 min.", "BoltzTraP2, band interpolation and Boltzmann transport (68 atoms, 40 bands, 379 irreducible k-points): 13 s on 4 vCPUs (AMD EPYC).", "Together these used 2.4 vCPU-hours."]}}